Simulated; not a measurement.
{"formula": "Sc5Hf", "space_group": "Amm2", "property": "electric field gradients and quadrupole couplings", "method": {"name": "r²SCAN", "program": "dft", "known_error": "In our tests on 74 crystals, none a known magnet or with a U, 83 quadrupole couplings lay typically 10% from the measured ones, but small ones can be far off, and in four salts with nearly degenerate d orbitals Fe's Mössbauer splittings were mostly 1.6 to 3 times too large."}, "notes": ["The gradients are for atoms at rest. Vzz is the tensor's principal value of largest size. A coupling is the size of eQVzz/h, for the isotope's tabulated quadrupole moment Q (Stone, IAEA, INDC(NDS)-0833, 2021). A site's number counts its element's sites in the structure's order.", "Spin–orbit coupling is left out, which can move the gradients at and beside Hf. In our tests it moved some heavy elements' by next to nothing, and Bi's in Bi₂Se₃ by over half.", "The gradients are those of the magnetic state, whose order, uneven filling of the orbitals or slight distortion can give a site a gradient or an asymmetry that the structure's symmetry forbids. Where it makes a site's atoms differ, the largest is given. An NQR line leaves out the hyperfine field of that order, which would split it."], "caution": "Some of these results are doubtful; see the notes after them.", "structure": {"cell": {"a": 5.246, "b": 3.265, "c": 17.018}, "sites": [["Sc", "2a", 0, 0, 0], ["Sc", "2a", 0, 0, 0.3314], ["Sc", "2a", 0, 0, 0.6632], ["Sc", "2b", 0.5, 0, 0.2182], ["Sc", "2b", 0.5, 0, 0.891], ["Hf", "2b", 0.5, 0, 0.553]], "relaxed_in": "r²SCAN", "starting_structure": "a calculated one from the Alexandria database"}, "values": {"sites": {"Sc1": {"Vzz_1e21_V_per_m2": 1.36, "asymmetry": 0.09, "Vzz_axis": "along c", "isotope": "45Sc", "quadrupole_coupling_size_MHz": 7.22, "highest_NQR_line_MHz": 1.55}, "Sc2": {"Vzz_1e21_V_per_m2": 0.05, "asymmetry": 0.91, "Vzz_axis": "along a", "isotope": "45Sc", "quadrupole_coupling_size_MHz": 0.288, "highest_NQR_line_MHz": 0.056}, "Sc3": {"Vzz_1e21_V_per_m2": 1.01, "asymmetry": 0.42, "Vzz_axis": "along b (towards a neighbouring Sc)", "isotope": "45Sc", "quadrupole_coupling_size_MHz": 5.37, "highest_NQR_line_MHz": 1.13}, "Sc4": {"Vzz_1e21_V_per_m2": 1.25, "asymmetry": 0.5, "Vzz_axis": "along a", "isotope": "45Sc", "quadrupole_coupling_size_MHz": 6.62, "highest_NQR_line_MHz": 1.38}, "Sc5": {"Vzz_1e21_V_per_m2": -1.58, "asymmetry": 0.4, "Vzz_axis": "along c", "isotope": "45Sc", "quadrupole_coupling_size_MHz": 8.43, "highest_NQR_line_MHz": 1.78}, "Hf": {"Vzz_1e21_V_per_m2": -10.9, "asymmetry": 0.48, "isotope": "177Hf", "quadrupole_coupling_size_MHz": 885, "highest_NQR_line_MHz": 185}}}, "ground_state": {"method": "r²SCAN", "program": "dft", "energy_above_hull_meV_per_atom": 32, "magnetic_order": "ferromagnetic", "kind_of_order_is_decided_in_this_method": false}, "notes_on_the_results": {"notes": ["At Hf, a coarser mesh of k-points may change the gradient by up to a quarter, or by 0.04 × 10²¹ V/m² where it is small.", "Where the asymmetry is near 1, Vzz's sign and axis say little.", "The remaining notes are on the crystal's structure and ground state.", "The magnetic order is undecided, since the lowest states are too close to rank with confidence. DFT often gives a metal weak moments that the real one lacks, so this one's may not be real."]}, "run_times": {"this_property": ["r²SCAN single point with electric field gradients, 2 runs (6 atoms, spin-polarised): 68 s (1,280 k-points) and 2.4 min (2,880 k-points) on 16 vCPUs (AMD EPYC)."]}}